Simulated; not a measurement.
{"formula": "Cu3Sb", "space_group": "P6_3/mmc", "property": "band gap", "method": {"name": "HSE06, without phonons or spin–orbit coupling, but for the values that name the coupling", "program": "dft", "known_error": "In our tests HSE06 closed several narrow gaps, of up to 0.3 eV, and an optical one of 0.75 eV. A zero can also be false where the real crystal has a lower symmetry."}, "values": {"band_gap_eV": 0.0, "band_gap_with_spin_orbit_eV": 0.0}, "structure": {"cell": {"a": 5.638, "c": 4.233}, "sites": [["Cu", "6h", 0.8487, 0.6974, 0.25], ["Sb", "2c", "1/3", "2/3", 0.25]], "relaxed_in": "r²SCAN", "starting_structure": "a calculated one from the Alexandria database"}, "ground_state": {"method": "r²SCAN", "program": "dft", "energy_above_hull_meV_per_atom": 89, "band_gap_eV": 0.0, "band_gap_with_spin_orbit_eV": 0.0, "magnetic_order": "none"}, "notes_on_the_results": {"notes": ["When HSE06 is made self-consistent with spin–orbit coupling, there is still no gap."]}, "run_times": {"this_property": ["HSE06 single point with band energies (8 atoms, 175 k-points, bands at 9 k-points): 82 s on 16 vCPUs (Intel Xeon).", "r²SCAN+SOC single point with band energies (8 atoms, 288 k-points, with a search for the band edges over many further k-points): 10 s on 16 vCPUs (AMD EPYC).", "HSE06+SOC single point with band energies (8 atoms, 175 k-points, bands at 5 k-points): 4.5 min on 32 vCPUs (Intel Xeon).", "Together these used 2.8 vCPU-hours."]}}